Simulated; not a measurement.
{"formula": "Cs2RbVF6", "space_group": "R-3m", "property": "relaxed structure and formation energy", "method": {"name": "r²SCAN+U (U = 1 eV on V)", "program": "dft", "known_error": "On oxides and halides with a U in our tests, it missed measured formation enthalpies by 0.03 eV per atom and volumes by 1% on average. Its competing phases and elements may have used any of our builds. Put on one zero, their energies agreed within 0.13 meV per atom in nine of ten, but about one magnetic run in fifty ended in another state."}, "notes": ["A learned potential took the relaxation's first steps, and DFT finished it. No distortion of lower symmetry was looked for, except any that an order of spins or orbitals brings, so the crystal may be unstable against one.", "The hull is built from a list of measured and predicted phases of these elements, in the same method. Most of those were relaxed by a learned potential and then loosely by DFT, which in a few left the potential's cell as it was.", "The energies of the metals with a U, and of O₂, F₂ and Cl₂, each have a shift that is fitted to measured formation enthalpies.", "In our tests on fluorides of Cr and Co, the method favoured the metal's higher valence by about 0.2 eV per metal atom, which bears on the energy above the hull.", "The formation energy is relative to bcc Cs, bcc Rb, V's fitted energy and F₂'s fitted energy.", "In our tests on five chlorides and bromides, the gap in r²SCAN with a U was up to 1.5 eV too narrow. We have tested no fluoride, whose gap may be several eV too narrow.", "r²SCAN+U can choose the wrong magnetic order, or give one to a crystal that really has none.", "With a U, an order of the d orbitals can distort a crystal far more than it really does."], "caution": "Some of these results are doubtful; see the notes after them.", "values": {"formation_energy_eV_per_atom": -3.174, "energy_above_hull_meV_per_atom": 0, "band_gap_eV": 1.87, "gap_is_direct": false, "least_direct_gap_eV": 1.9, "density_g_per_cm3": 4.36, "volume_Å3_per_atom": 19.67, "magnetic_order": "ferromagnetic", "kind_of_order_is_decided_in_this_method": false, "net_moment_μB_per_formula_unit": 2.0, "dimensions_of_bonding": 3, "is_polar": false, "nearest_neighbours_Å": {"V–F": 1.95, "Rb–F": 2.67, "Cs–F": 3.27}, "neighbours": {"Cs": "12 F (9 at 3.27 and 3 at 3.32 Å) [distorted CsF₁₂ cuboctahedron]", "Rb": "6 F at 2.67 Å [RbF₆ octahedron]", "V": "6 F at 1.95 Å [VF₆ octahedron]", "F": "1 V at 1.95 Å, 1 Rb at 2.67 Å and 4 Cs (3 at 3.27 and 1 at 3.32 Å)"}, "shortest_distances_of_other_pairs_Å": {"Cs–V": 3.98, "Cs–Rb": 4.0}, "lowest_mixture_of_other_formulas": [{"formula": "Cs3VF6", "space_group": "P2_1/c", "share_of_atoms": 0.667, "formation_energy_eV_per_atom": -3.147, "structure_is_by_analogy": true}, {"formula": "Rb3VF6", "space_group": "P2_1/c", "share_of_atoms": 0.333, "formation_energy_eV_per_atom": -3.147, "structure_is_by_analogy": true}], "energy_above_that_mixture_meV_per_atom": -27}, "structure": {"cell": {"a": 6.51, "c": 16.074}, "sites": [["Cs", "6c", 0, 0, 0.2489], ["Rb", "3a", 0, 0, 0], ["V", "3b", 0, 0, 0.5], ["F", "18h", 0.141, 0.859, 0.5701]], "relaxed_in": "r²SCAN+U (U = 1 eV on V)", "before_relaxation": {"source": "a calculated one from the Alexandria database", "space_group": "R-3", "cell": {"a": 6.68, "c": 16.113}, "sites": [["Cs", "6c", 0, 0, 0.2515], ["Rb", "3a", 0, 0, 0], ["V", "3b", 0, 0, 0.5], ["F", "18f", 0.0546, 0.4945, 0.2377]]}}, "notes_on_the_results": {"notes": ["The lowest orders that were compared lie within 1 meV per magnetic atom of each other, so in this method the crystal would order only below about 10 K, if at all, unless other pairs of spins couple more strongly.", "The crystal's structure is within 0.1 Å of space group Fm-3m.", "The crystal's relaxation began in space group R-3 with 10 atoms in the primitive cell, and ended within 0.03 Å of the higher symmetry of space group R-3m.", "Another structure of this formula, one from Alexandria in space group R-3, is level with the crystal, and has nearly the same volume.", "The magnetic order is undecided, since the lowest states are too close to rank with confidence.", "Occupations of the d shells' natural orbitals, out of 1 for each spin, with U = 1 eV on V: V, majority 0.99 × 2, 0.20 × 2, 0.11 and minority 0.18 × 2, 0.09, 0.07 × 2.", "The electrons with a U may settle in several states, and this is the lowest that a search found in this cell. The orbitals with a U have less symmetry than the starting structure, and the atoms were free to follow.", "The band gap is indirect, from the zone-boundary point k = (0, 0.5, 1) to Γ. Both edges of the gap belong to the majority spin. The least direct gap within one spin lies at the zone-boundary point k = (0, 0.5, 1). Here k is in the reciprocal axes of the conventional cell."]}, "run_times": {"relaxation_and_ground_state": ["The learned potential PET-OMat, first guess at the structure, which DFT may not use (10 atoms): 7 s on 4 vCPUs (Intel Xeon).", "r²SCAN+U single point (10 atoms, 4×4×4 k-mesh, spin-polarised): 16 s on 4 vCPUs (AMD EPYC).", "r²SCAN+U search for the lowest filling of the orbitals, 3 runs (10 atoms, spin-polarised, light settings): from 18 s to 2.2 min (both of those: 3×3×3 k-mesh) on 4 vCPUs, summing to 3.7 min.", "r²SCAN+U single point, 13 runs (10 atoms): from 9 s (48 k-points, light settings) to 39 s (4×4×4 k-mesh, spin-polarised) on 4 vCPUs, summing to 4.4 min.", "r²SCAN+U single point, 3 runs (20 atoms, 24 k-points, spin-polarised, light settings): 7 to 9 s each on 16 vCPUs, summing to 24 s.", "r²SCAN+U relaxation, 6 runs (spin-polarised): from 22 s (10 atoms, 48 k-points, 2 steps) to 65 s (10 atoms, 6×6×6 k-mesh, 2 steps) on 16 vCPUs, summing to 3.5 min.", "r²SCAN+U single point with band energies, 2 runs (10 atoms, 6×6×6 k-mesh, spin-polarised): 25 s (bands at 228 k-points) and 48 s (bands at 44 k-points) on 16 vCPUs.", "Together these used 1.9 vCPU-hours."]}}